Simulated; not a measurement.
{"formula": "TlCoFeF6", "space_group": "P-1", "property": "refractive index and optical absorption", "method": {"name": "r²SCAN+U by independent particles, moved to HSE06's gap, without excitons, local fields, phonons or spin–orbit coupling", "program": "dft", "known_error": "We have no test on magnets, and in our tests on 54 other crystals with direct gaps over 1.2 eV, it missed the refractive index measured below the gap by 3% on average."}, "notes": ["In a magnet one shift for all transitions is crude, and those within an ion's own shell, which colour many such crystals, are missing. If p, d or f levels of Tl form a band edge, spin–orbit coupling mixes them, which can brighten a weak or forbidden transition, though not one that parity forbids, and can shrink the spread between polarisations.", "The onsets share the error of HSE06's gap. In our tests on 44 magnetic insulators of 3d metals, HSE06 missed the measured gap, mostly an edge of absorption, by 0.7 eV on average, and was usually too wide.", "Coordinates of k are in the reciprocal axes of the conventional cell.", "The remaining notes are on the crystal's structure and ground state.", "In our tests on five chlorides and bromides, the gap in r²SCAN with a U was up to 1.5 eV too narrow. We have tested no fluoride, whose gap may be several eV too narrow.", "r²SCAN+U can choose the wrong magnetic order, or give one to a crystal that really has none.", "With a U, an order of the d orbitals can distort a crystal far more than it really does."], "caution": "Some of these results are doubtful; see the notes after them.", "structure": {"cell": {"a": 7.309, "b": 7.392, "c": 7.404, "alpha": 60.09, "beta": 60.59, "gamma": 60.62}, "sites": [["Tl", "2i", 0.3675, 0.3239, 0.3185], ["Co", "1a", 0, 0, 0], ["Co", "1d", 0.5, 0, 0], ["Fe", "1b", 0, 0, 0.5], ["Fe", "1c", 0, 0.5, 0], ["F", "2i", 0.0595, 0.0745, 0.6755], ["F", "2i", 0.0642, 0.6718, 0.0758], ["F", "2i", 0.0639, 0.6893, 0.6895], ["F", "2i", 0.3087, 0.3246, 0.9465], ["F", "2i", 0.3101, 0.9484, 0.3267], ["F", "2i", 0.3253, 0.9182, 0.9298]], "relaxed_in": "r²SCAN+U (U = 2.3 eV on Co and 2.5 eV on Fe)", "starting_structure": "a calculated one from the Alexandria database"}, "values": {"refractive_index_at_long_wavelengths": 1.63, "electronic_permittivity": 2.66, "refractive_index_at_589_nm": 1.67, "refractive_index_at_589_nm_by_polarisation": {"at 52° from b": 1.65, "at 12° from a": 1.67, "at 49° from c": 1.67}, "birefringence_at_long_wavelengths": 0.014, "birefringence_at_589_nm": 0.019, "abbe_number": 21, "onset_of_direct_absorption_at_1_per_μm_eV": 2.85, "onset_above_band_gap_eV": 0.07, "onset_of_direct_absorption_at_10_per_μm_eV": 5.04, "direct_absorption_at_589_nm_per_μm": 0, "efficiency_of_an_ideal_solar_cell_0.5_μm_thick_by_direct_absorption_percent": 3.5}, "ground_state": {"method": "r²SCAN+U", "program": "dft", "energy_above_hull_meV_per_atom": 18, "magnetic_order": "ferrimagnetic"}, "notes_on_the_results": {"notes": ["Every transition is moved up by 0.85 eV, which makes the least direct gap 2.79 eV, as in HSE06. That is also its band gap, to within 0.02 eV.", "The transition across r²SCAN+U's least direct gap, at the zone-boundary point k = (0, 0.5, 0), is forbidden or nearly so: its Kane energy 2|p|²/m is under 0.01 eV. No transition at that point up to 3.0 eV higher has a mean Kane energy of 1 eV.", "Some polarisation reaches 1 per μm at 2.82 eV, but from 3.16 to 3.74 eV none does, and only at 3.81 eV do they all. The first polarisation lies at 52° from c and the last at 27° from a, 60° apart. In between, the strongest absorption falls back to 0.00 per μm, at 3.32 eV.", "Up to 10 eV, the mean ε₂, smoothed by 0.1 eV, has 6 peaks, of which the lowest in energy and the most prominent are 0.18 at 3.0 eV, 0.83 at 5.2 eV, 3.0 at 7.3 eV and 3.3 at 8.7 eV.", "Sunlight (AM1.5G) offers 3.2 mA/cm² above the band gap of 2.78 eV, of which a film 500 nm thick on a mirror, with no reflection at its front, absorbs 1.5. With only the radiative loss of a perfect absorber with that gap, a film's efficiency would be 3.5%.", "A weaker band lies below the main absorption, and the onset at 1 per μm may be either's.", "The remaining notes are on the crystal's structure and ground state.", "The crystal's relaxation moved far from the starting structure.", "The crystal's relaxation began in space group Imma with 18 atoms in the primitive cell, and didn't keep that symmetry.", "Its opposed Co and Fe moments are equal, as in an antiferromagnet, and it counts as ferrimagnetic only because no symmetry relates their sites."]}, "run_times": {"this_property": ["HSE06 single point with band energies (18 atoms, 3×3×3 k-mesh, bands at 7 k-points, spin-polarised): 80 s on 16 vCPUs (Intel Xeon).", "r²SCAN+U single point with independent-particle optics (18 atoms, 5×5×5 k-mesh, 167 bands, k·p interpolation between the k-points, spin-polarised): 45 s on 16 vCPUs (AMD EPYC).", "r²SCAN+U single point with independent-particle optics (18 atoms, 5×5×5 k-mesh, 1 k-point for the optics, 47 empty bands, spin-polarised): 46 s on 16 vCPUs (AMD EPYC).", "Together these used 46 vCPU-minutes."]}}